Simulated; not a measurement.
{"formula": "BaCeUS6", "space_group": "P-31c", "property": "Bader charges", "method": {"name": "r²SCAN+rVV10, with Bader's analysis of the density", "program": "our DFT code", "known_error": "In our tests on over 100 crystals, our DFT code's and VASP's mean charges of an element differed by 0.01 e in the median, and by about 0.3 e at most, in perchlorates, where our DFT code's match a calculation with all the electrons."}, "notes": ["A Bader charge is not an oxidation state: in a salt it's usually smaller, and in an alloy it also counts how the atoms share the space.", "Our own script averages the atoms' charges, and gives any maximum of the density on a bond between two like atoms of a non-metal or metalloid to those atoms.", "The values leave out spin–orbit coupling.", "The remaining notes are on the crystal's structure and ground state.", "r²SCAN leaves the 4f electron of trivalent Ce at the Fermi level, which can make an insulator a metal. A partly filled 4f shell has several states in r²SCAN, and a calculation can end in one that is up to 0.1 eV per atom above the lowest.", "The gap in r²SCAN+rVV10 is typically 20 to 30% too narrow, by our tests.", "With spin–orbit coupling a gap in r²SCAN+rVV10 is usually too narrow, so it needn't be nearer the real one than the gap without."], "caution": "The crystal's structure or ground state is in some doubt; see the notes after the results.", "values": {"mean_charges_e": {"Ba": 1.58, "Ce": 1.97, "U": 2.2, "S": -0.96}, "mean_basin_volumes_Å3": {"Ba": 28.7, "Ce": 18.7, "U": 17.4, "S": 33.5}}, "structure": {"cell": {"a": 6.998, "c": 12.569}, "sites": [["Ba", "2b", 0, 0, 0], ["Ce", "2c", "1/3", "2/3", 0.25], ["U", "2d", "2/3", "1/3", 0.25], ["S", "12i", 0.0176, 0.3903, 0.6341]], "relaxed_in": "r²SCAN+rVV10", "starting_structure": "a calculated one from the Alexandria database"}, "ground_state": {"method": "r²SCAN+rVV10", "program": "our DFT code", "energy_above_hull_meV_per_atom": 139, "magnetic_order": "none"}, "notes_on_the_results": {"notes": ["The remaining notes are on the crystal's structure and ground state.", "Its Ce comes out tetravalent, with no moment, which is doubtful in a compound without N, O, F or Cl: in our tests Ce was trivalent in all 30 such compounds that had a gap and a measured structure, though most of their formulas ask for that. So the real crystal, if it exists, may have moments on Ce, and then a narrower gap or none, whatever the method's usual error."]}, "run_times": {"this_property": ["Our DFT code, r²SCAN+rVV10 single point with Bader charges (18 atoms, 75 k-points): 1.8 min on 4 vCPUs (Intel Xeon)."]}}